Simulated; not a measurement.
{"formula": "Li2Sr2AsP", "space_group": "P-6m2", "property": "refractive index and optical absorption", "method": {"name": "r²SCAN by independent particles, moved to HSE06's gap, without excitons, local fields, phonons or spin–orbit coupling", "program": "dft", "known_error": "In our tests on 54 crystals with direct gaps over 1.2 eV, it missed the refractive index measured below the gap by 3% on average, while Abbe numbers were about a quarter too high, and absorption near the edge was often only half the measured."}, "notes": ["The onsets share the error of HSE06's gap. In our tests on 150 semiconductors to which it gave 1 to 4 eV, HSE06 missed the measured gap by 0.3 eV on average, and was up to about 1 eV too narrow in ionic ones.", "The remaining notes are on the crystal's structure and ground state.", "The gap in r²SCAN is typically 20 to 30% too narrow, by our tests."], "caution": "Some of these results are doubtful; see the notes after them.", "structure": {"cell": {"a": 4.43, "c": 8.113}, "sites": [["Li", "1a", 0, 0, 0], ["Li", "1d", "1/3", "2/3", 0.5], ["Sr", "2i", "2/3", "1/3", 0.2465], ["As", "1b", 0, 0, 0.5], ["P", "1c", "1/3", "2/3", 0]], "relaxed_in": "r²SCAN", "starting_structure": "a calculated one from the Open Quantum Materials Database"}, "values": {"refractive_index_at_long_wavelengths": 2.68, "electronic_permittivity": 7.16, "refractive_index_at_589_nm": 3.2, "refractive_index_at_589_nm_by_polarisation": {"across c": 2.94, "along c": 3.65}, "birefringence_at_long_wavelengths": 0.221, "birefringence_at_589_nm": 0.704, "abbe_number": null, "onset_of_direct_absorption_at_1_per_μm_eV": 2.1, "onset_above_band_gap_eV": 0.13, "onset_of_direct_absorption_at_10_per_μm_eV": 2.86, "direct_absorption_at_589_nm_per_μm": 1.2, "efficiency_of_an_ideal_solar_cell_0.5_μm_thick_by_direct_absorption_percent": 19.0}, "ground_state": {"method": "r²SCAN", "program": "dft", "energy_above_hull_meV_per_atom": 3, "magnetic_order": "none"}, "notes_on_the_results": {"notes": ["Every transition is moved up by 0.25 eV, which makes the least direct gap 2.04 eV, as in HSE06. The band gap in HSE06 is 1.97 eV, and without phonons nothing is absorbed between the two.", "The transition across r²SCAN's least direct gap, at Γ, is weak: its Kane energy 2|p|²/m is 0.21 eV, as a mean over polarisations (0.31 across c and 0.00 along c). That is summed over the 2 transitions within about 0.03 eV of the lowest. The first transition at that point whose mean Kane energy is 1 eV or more lies 0.04 eV higher.", "Some polarisation reaches 1 per μm at 2.08 eV, and at 2.80 eV all of them do, a spread of 0.72 eV. By axis, it is first reached at 2.80 eV across c and 2.08 eV along c.", "Up to 9 eV, the mean ε₂, smoothed by 0.1 eV, has peaks of 17 at 3.5 eV and 9.1 at 5.0 eV.", "Light of 589 nm lies above the direct gap, so the index there is the real part of a complex one, which we haven't tested and which can change fast with the wavelength. The mean index rises by 0.3698 from 656 to 486 nm, for an Abbe number of 5.9, which doesn't count, since the crystal absorbs at or near those wavelengths.", "Sunlight (AM1.5G) offers 15.3 mA/cm² above the band gap of 1.97 eV, of which a film 500 nm thick on a mirror, with no reflection at its front, absorbs 12.4 by direct transitions. With only the radiative loss of a perfect absorber with that gap, a film's efficiency would be 19.0%.", "Spin–orbit coupling, which is left out, narrows the band gap by 0.06 eV, and may move the onsets by as much."]}, "run_times": {"this_property": ["HSE06 single point with band energies (6 atoms, 75 k-points, bands at 3 k-points): 11 s on 16 vCPUs (AMD EPYC).", "r²SCAN single point with independent-particle optics (6 atoms, 196 k-points, 60 bands, k·p interpolation between the k-points): 29 s on 4 vCPUs (Intel Xeon).", "r²SCAN single point with independent-particle optics (6 atoms, 196 k-points, 1 k-point for the optics, 21 empty bands): 12 s on 4 vCPUs (Intel Xeon).", "Together these used 5.7 vCPU-minutes."]}}